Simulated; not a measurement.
{"formula": "YbCd2Sb2", "space_group": "P-3m1", "property": "Seebeck coefficient against doping and temperature", "of": {"carriers": "holes"}, "method": {"name": "Boltzmann equation at a constant relaxation time, on HSE06's bands with spin–orbit coupling, as our own script fitted them to its levels and r²SCAN's", "program": "The DFT code and BoltzTraP2 26.3.1", "known_error": "In our tests on five undoped semimetals at 300 K, it had the wrong sign in two, and missed the measured coefficients by 8 to 79 μV/K, while it gave another, Fe₂VAl, a false gap of about 1 eV. In later tests with the DFT code on ScAs and WSi₂, whose bands overlap by over 1 eV, it had the right signs, and missed their small coefficients by up to 7 μV/K. Our only test on a doped crystal whose bands overlap by over 0.1 eV in r²SCAN was Cu₃SbSe₄, which is really a semiconductor, and there it missed measured coefficients by up to 370 μV/K."}, "notes": ["BoltzTraP2 interpolated the bands from 379 k-points that symmetry leaves distinct, and misses further points near the edges by about 4 meV.", "Each mass is that of one parabolic band with as many holes and the same conductivity or Seebeck coefficient. Those are of the holes alone, and count the undoped crystal's own among them.", "The values without an axis are for grains of all orientations side by side.", "While one sign of carrier conducts, the coefficient depends on how the relaxation time changes with energy, and not on its length. The second set of values has scattering in proportion to the density of states, which in doped crystals missed measurements by more, nearly always falling short, and sometimes had the wrong sign.", "The highest power factor is sought among the dopings of 10¹⁷ to 10²¹ per cm³ that give the coefficient the carriers' own sign, and leave the Fermi level within 0.5 eV of the gap.", "Doping only moves the Fermi level in the static crystal's bands, which is crude at 10²¹ per cm³. Phonon drag and polarons are left out, and whether the crystal can be so doped or so heated isn't calculated.", "The remaining notes are on the crystal's structure and ground state.", "r²SCAN binds trivalent Yb too weakly, by about 0.6 eV for each Yb atom beyond its usual error, and divalent YbCl₂ by 0.4, in our tests against measurement."], "caution": "Some of these results are doubtful; see the notes after them.", "values": {"seebeck_coefficient_microvolt_per_K": null}, "structure": {"cell": {"a": 4.652, "c": 7.428}, "sites": [["Yb", "1a", 0, 0, 0], ["Cd", "2d", "1/3", "2/3", 0.3684], ["Sb", "2d", "1/3", "2/3", 0.7681]], "relaxed_in": "r²SCAN+rVV10", "starting_structure": "a calculated one from the Materials Project"}, "ground_state": {"method": "r²SCAN+rVV10", "program": "dft", "energy_above_hull_meV_per_atom": 0, "magnetic_order": "none"}, "notes_on_the_results": {"notes": ["The fit to HSE06's levels misses by more than our check allows. So the figures are only a guide, and aren't counted as this crystal's values.", "The bands are r²SCAN's, corrected by a fit to HSE06's own levels at 67 k-points. Near the edges the fit misses a point that is left out of it by about 54 meV, on average.", "The bands have a gap of 0.25 eV, against an overlap of 0.18 eV in r²SCAN with spin–orbit coupling. HSE06 was made self-consistent on a thin k-mesh, which can widen a narrow gap by about 0.05 eV. HSE06 places f bands only roughly, so these results would be unreliable if the narrow f bands of Yb lay near a band edge, which this calculation doesn't tell.", "Within 0.3 eV of their top, the valence bands have maxima at Γ (one valley) and at a point near k = (0.05, 0.04, 0) (6 valleys, 0.03 eV lower). Here k is in the reciprocal axes of the conventional cell. Near the valence band's top the fit misses one of HSE06's own levels by 110 meV, so a valley there may be only the fit's, and the holes' masses and coefficients may be well off. Valleys with a barrier of under 15 meV between them count as one.", "If the real crystal has a gap, even HSE06 may leave it too narrow or closed, since the structure was relaxed without one, which can move the bonds that set it.", "The undoped crystal's own electrons and holes change the coefficient by 10 μV/K or more up to 10¹⁸ per cm³ at 300 K, up to 10¹⁹ at 600 K and up to 10¹⁹ at 900 K, and the second set's often at heavier doping and lower temperature too. Those values, of which some even have their sign reversed, hang on the gap, and on giving electrons and holes the same relaxation time.", "The undoped values hang on the gap, and the coefficient above all on the assumption that electrons and holes have the same relaxation time. At 300, 600 and 900 K the two sets disagree even in its sign, so the bands alone don't settle it. At 300 K they hold only for a perfect crystal, since a real one's defects can outnumber so few carriers.", "A null Seebeck coefficient at one doping is where the Fermi level would lie over 0.5 eV beyond the gap, which wasn't calculated.", "The remaining notes are on the crystal's structure and ground state.", "r²SCAN puts ytterbium's filled 4f states too high, which often closes a gap. In that functional the crystal's electrons nearly fill whole bands, so the real one may well be a semiconductor.", "Spin–orbit coupling takes the ground state's density of states at the Fermi level from 0.17 to 1.43 per eV per atom. So large a change may come from a sharp peak, and is then unreliable."]}, "run_times": {"this_property": ["r²SCAN single point, 2 runs (5 atoms): 6 s (75 k-points) and 15 s (756 k-points) on 4 vCPUs (AMD EPYC).", "r²SCAN single point with band energies, 2 runs (5 atoms, 450 k-points): 13 s (bands at 22 k-points) and 24 s (bands at 190 k-points) on 4 vCPUs (AMD EPYC).", "r²SCAN single point with band energies (5 atoms, 450 k-points, bands at 668 k-points): 22 s on 16 vCPUs (AMD EPYC).", "r²SCAN+SOC single point with band energies, 10 runs (5 atoms, 450 k-points): from 11 s (bands at 8 k-points) to 25 s (bands at 128 k-points) on 16 vCPUs (AMD EPYC), summing to 2.9 min.", "Gaussian-process model of a hybrid's correction to the bands, 5 runs: 1 to 3 s each on 4 vCPUs (AMD EPYC), summing to 10 s.", "HSE06+SOC single point with band energies, 4 runs (5 atoms, 36 k-points, light settings): from 4.5 min to 6.6 min (both of those: bands at 14 k-points) on 16 vCPUs (AMD EPYC), summing to 22 min.", "BoltzTraP2, band interpolation and Boltzmann transport (5 atoms, 8 bands, 379 irreducible k-points): 24 s on 4 vCPUs (AMD EPYC).", "BoltzTraP2, band interpolation and search for valleys (5 atoms, 8 bands, 379 irreducible k-points): 19 s on 4 vCPUs (AMD EPYC).", "Together these used 6.8 vCPU-hours."]}}